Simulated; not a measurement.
{"formula": "NbPt3", "space_group": "Pmmn", "property": "relaxed structure and formation energy", "method": {"name": "r²SCAN", "program": "our DFT code", "known_error": "On alloys and other crystals with few anions or none in our tests, it missed measured formation enthalpies by 0.05 eV per atom and volumes by 1.5% on average."}, "notes": ["A learned potential took the relaxation's first steps, and DFT finished it. No distortion of lower symmetry was looked for, except any that an order of spins or orbitals brings, so the crystal may be unstable against one.", "The values with spin–orbit coupling rest on a further run, with no atom moved. All the others leave it out. In our tests on six compounds, our DFT code and VASP differed by 0.01 eV per atom on average in the coupling's effect on the formation energy.", "The hull is built from a list of measured and predicted phases of these elements, in the same method. Most of those were relaxed by a learned potential and then loosely by DFT, which in a few left the potential's cell as it was.", "In our tests the cohesive energies of 22 transition metals missed by 0.4 eV per atom on average, and a compound carries its elements' errors in proportion.", "The states at the Fermi level are averaged over about 0.1 eV.", "A label such as Pt1 counts that element's sites, in the structure's order.", "The formation energy is relative to bcc Nb and fcc Pt.", "The relaxed crystal is itself among the listed phases, one from the Materials Project."], "values": {"formation_energy_eV_per_atom": -0.724, "energy_above_hull_meV_per_atom": 0, "cohesive_energy_eV_per_atom": 6.59, "band_gap_eV": 0.0, "states_at_fermi_level_per_eV_per_atom": 0.56, "unenhanced_sommerfeld_coefficient_mJ_per_K2_per_mol_of_atoms": 1.32, "density_g_per_cm3": 18.0, "volume_Å3_per_atom": 15.64, "magnetic_order": "none", "formation_energy_with_spin_orbit_eV_per_atom": -0.702, "band_gap_with_spin_orbit_eV": 0.0, "states_at_fermi_level_with_spin_orbit_per_eV_per_atom": 0.57, "dimensions_of_bonding": 3, "is_polar": false, "nearest_neighbours_Å": {"Nb–Pt": 2.77, "Pt–Pt": 2.78}, "neighbours": {"Nb": "12 Pt at 2.77 to 2.85 Å [anticuboctahedron]", "Pt1": "4 Nb (2 at 2.77 and 2 at 2.78 Å) and 8 Pt (2 at 2.79, 4 at 2.82 and 2 at 2.84 Å) [anticuboctahedron]", "Pt2": "8 Pt at 2.78 to 2.84 Å and 4 Nb (1 at 2.79, 2 at 2.82 and 1 at 2.85 Å) [anticuboctahedron]"}, "shortest_distances_of_other_pairs_Å": {"Nb–Nb": 3.93}, "lowest_mixture_of_other_formulas": [{"formula": "NbPt5", "space_group": "Cmmm", "share_of_atoms": 0.5, "formation_energy_eV_per_atom": -0.523, "structure_is_from": "Alexandria"}, {"formula": "NbPt2", "space_group": "Immm", "share_of_atoms": 0.5, "formation_energy_eV_per_atom": -0.77, "structure_is_from": "the Materials Project"}], "energy_above_that_mixture_meV_per_atom": -77}, "measured": ["Measured on NbPt3 (P21/m): volume 15.35 Å³/atom (diffraction)."], "structure": {"origin_choice": 2, "cell": {"a": 4.59, "b": 5.565, "c": 4.899}, "sites": [["Nb", "2a", 0.25, 0.25, 0.1581], ["Pt", "2b", 0.25, 0.75, 0.1591], ["Pt", "4e", 0.25, 0.5001, 0.665]], "relaxed_in": "r²SCAN", "before_relaxation": {"source": "a calculated one from the Materials Project", "space_group": "Pmmn", "origin_choice": 2, "cell": {"a": 4.603, "b": 5.585, "c": 4.903}, "sites": [["Nb", "2a", 0.25, 0.25, 0.1588], ["Pt", "2b", 0.25, 0.75, 0.1604], ["Pt", "4e", 0.25, 0.5001, 0.6652]]}}, "notes_on_the_results": {"notes": ["Another structure of this formula, one from the Materials Project in space group P2_1/m, is level with the crystal, and has nearly the same volume.", "No lower state came from starting with parallel or opposed spins."]}, "run_times": {"relaxation_and_ground_state": ["Our DFT code, r²SCAN single point, 8 runs (8 atoms): from 6 s (256 k-points, light settings) to 54 s (280 k-points, spin-polarised, light settings) on 4 vCPUs (AMD EPYC), summing to 3.0 min.", "Our DFT code, r²SCAN single point, 4 runs (16 atoms, spin-polarised, light settings): from 13 s (140 k-points) to 57 s (128 k-points) on 16 vCPUs, summing to 2.0 min.", "Our DFT code, r²SCAN relaxation (8 atoms, 300 k-points, 6 steps): 23 s on 16 vCPUs (AMD EPYC).", "Our DFT code, r²SCAN single point with band energies (8 atoms, 360 k-points, bands at 305 k-points): 14 s on 16 vCPUs (Intel Xeon).", "Our DFT code, r²SCAN single point with density of states (8 atoms, 192 k-points, 1,536-point k-mesh for the density of states): 7 s on 16 vCPUs (AMD EPYC).", "Our DFT code, r²SCAN+SOC single point with density of states (8 atoms, 192 k-points, 1,536-point k-mesh for the density of states): 2.9 min on 16 vCPUs (Intel Xeon).", "Together these used 1.7 vCPU-hours."]}}